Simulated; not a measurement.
{"formula": "CsK2BSe3", "space_group": "Pmmn", "property": "Bader charges", "method": {"name": "r²SCAN+rVV10, with Bader's analysis of the density", "program": "our DFT code", "known_error": "In our tests on over 100 crystals, our DFT code's and VASP's mean charges of an element differed by 0.01 e in the median, and by about 0.3 e at most, in perchlorates, where our DFT code's match a calculation with all the electrons."}, "notes": ["A Bader charge is not an oxidation state: in a salt it's usually smaller, and in an alloy it also counts how the atoms share the space.", "Our own script averages the atoms' charges, and gives any maximum of the density on a bond between two like atoms of a non-metal or metalloid to those atoms.", "The remaining notes are on the crystal's structure and ground state.", "The gap in r²SCAN+rVV10 is typically 20 to 30% too narrow, by our tests."], "values": {"mean_charges_e": {"Cs": 0.82, "K": 0.79, "B": 0.95, "Se": -1.12}, "mean_basin_volumes_Å3": {"Cs": 45.6, "K": 22.3, "B": 9.0, "Se": 46.1}}, "structure": {"origin_choice": 2, "cell": {"a": 7.699, "b": 8.194, "c": 7.698}, "sites": [["Cs", "2a", 0.25, 0.25, 0.0644], ["K", "4e", 0.25, 0.5301, 0.6114], ["B", "2b", 0.25, 0.75, 0.2035], ["Se", "2b", 0.25, 0.75, 0.9506], ["Se", "4f", 0.5292, 0.25, 0.6674]], "relaxed_in": "r²SCAN+rVV10", "starting_structure": "a calculated one, made by putting other elements into a structure from the Materials Project or the Crystallography Open Database and relaxing it with the learned potential PET-OMat"}, "ground_state": {"method": "r²SCAN+rVV10", "program": "our DFT code", "energy_above_hull_meV_per_atom": 53, "magnetic_order": "none"}, "notes_on_the_results": {"notes": ["The basins leave out 2% of the cell, where the density is under 0.001 electrons per bohr³."]}, "run_times": {"this_property": ["Our DFT code, r²SCAN+rVV10 single point with Bader charges (14 atoms, 96 k-points): 16 s on 16 vCPUs (Intel Xeon)."]}}